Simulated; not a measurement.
{"formula": "Co2FeAl", "space_group": "P4/mmm", "property": "electric field gradients and quadrupole couplings", "method": {"name": "r²SCAN", "program": "dft", "known_error": "In our tests on 74 crystals, none a known magnet or with a U, 83 quadrupole couplings lay typically 10% from the measured ones, but small ones can be far off, and in four salts with nearly degenerate d orbitals Fe's Mössbauer splittings were mostly 1.6 to 3 times too large."}, "notes": ["The gradients are for atoms at rest. Vzz is the tensor's principal value of largest size. A coupling is the size of eQVzz/h, for the isotope's tabulated quadrupole moment Q (Stone, IAEA, INDC(NDS)-0833, 2021).", "The gradients are those of the magnetic state, whose order, uneven filling of the orbitals or slight distortion can give a site a gradient or an asymmetry that the structure's symmetry forbids. Where it makes a site's atoms differ, the largest is given. An NQR line leaves out the hyperfine field of that order, which would split it.", "The remaining notes are on the crystal's structure and ground state.", "r²SCAN puts the magnetic metals Cr, Fe and Co too low in energy beside many of their compounds, so one that has been made can seem unstable, most of all where that element is among its competing phases.", "r²SCAN can give a metal moments that are too large, or that the real one lacks, and can choose the wrong order."], "caution": "Some of these results are doubtful; see the notes after them.", "values": {"sites": {"Co": {"Vzz_1e21_V_per_m2": -1.41, "asymmetry": 0.0, "isotope": "59Co", "quadrupole_coupling_size_MHz": 14.3, "highest_NQR_line_MHz": 3.07}, "Fe": {"Vzz_1e21_V_per_m2": 1.0, "asymmetry": 0.0}, "Al": {"Vzz_1e21_V_per_m2": -0.44, "asymmetry": 0.0, "Vzz_axis": "along c", "isotope": "27Al", "quadrupole_coupling_size_MHz": 1.56, "highest_NQR_line_MHz": 0.469}}}, "structure": {"cell": {"a": 2.843, "c": 5.649}, "sites": [["Co", "2g", 0, 0, 0.241], ["Fe", "1c", 0.5, 0.5, 0], ["Al", "1d", 0.5, 0.5, 0.5]], "relaxed_in": "r²SCAN", "starting_structure": "a calculated one from the Open Quantum Materials Database"}, "ground_state": {"method": "r²SCAN", "program": "dft", "energy_above_hull_meV_per_atom": 34, "magnetic_order": "ferromagnetic"}, "notes_on_the_results": {"notes": ["By Löwdin's projections, Al's p orbital along the axis of Vzz holds 0.97 electrons, and the two across it 0.83 each on average. These counts move charge from anions to cations, so they compare only between sites with like neighbours, and to about 0.03 electron. In our tests an imbalance of under 0.2 electron followed the gradient poorly.", "At Co and Fe, a coarser mesh of k-points may change the gradient by up to a quarter, or by 0.04 × 10²¹ V/m² where it is small.", "The remaining notes are on the crystal's structure and ground state.", "The crystal lies 34 meV per atom above another structure of this formula, one from the Materials Project in space group Fm-3m."]}, "run_times": {"this_property": ["r²SCAN single point with electric field gradients, 2 runs (4 atoms, spin-polarised): 32 s (8,000 k-points) and 59 s (21,866 k-points) on 16 vCPUs (AMD EPYC).", "r²SCAN single point (4 atoms, 4,624 k-points, spin-polarised): 68 s on 4 vCPUs (AMD EPYC).", "Together these used 29 vCPU-minutes."]}}